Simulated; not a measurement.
{"formula": "C20H18Br2O4", "space_group": "P-1", "property": "band gap", "method": {"name": "HSE06, without phonons or spin–orbit coupling, but for the values that name the coupling", "program": "dft", "known_error": ""}, "notes": ["Coordinates of k are in the reciprocal axes of the conventional cell."], "structure": {"cell": {"a": 5.485, "b": 7.103, "c": 12.241, "alpha": 75.06, "beta": 80.67, "gamma": 81.32}, "sites": [["C", "2i", 0.0031, 0.0083, 0.0539], ["C", "2i", 0.0017, 0.2167, 0.7517], ["C", "2i", 0.1062, 0.812, 0.9072], ["C", "2i", 0.1104, 0.634, 0.328], ["C", "2i", 0.1265, 0.8531, 0.1401], ["C", "2i", 0.1862, 0.8416, 0.5735], ["C", "2i", 0.3549, 0.5541, 0.3023], ["C", "2i", 0.3742, 0.7766, 0.1166], ["C", "2i", 0.4642, 0.3896, 0.3883], ["C", "2i", 0.4876, 0.6277, 0.1961], ["H", "2i", 0.0052, 0.5777, 0.4097], ["H", "2i", 0.0007, 0.8693, 0.6177], ["H", "2i", 0.1934, 0.1597, 0.7302], ["H", "2i", 0.1954, 0.6976, 0.9702], ["H", "2i", 0.1769, 0.7973, 0.4956], ["H", "2i", 0.2275, 0.8414, 0.8265], ["H", "2i", 0.2842, 0.9715, 0.5535], ["H", "2i", 0.3211, 0.4311, 0.8242], ["H", "2i", 0.4791, 0.8334, 0.0347], ["O", "2i", 0.3095, 0.6836, 0.652], ["O", "2i", 0.3619, 0.325, 0.4837], ["Br", "2i", 0.1624, 0.3153, 0.1279]], "relaxed_in": "r²SCAN+rVV10", "starting_structure": "a measured one from the Crystallography Open Database"}, "values": {"band_gap_eV": 3.66, "gap_type": "indirect", "valence_top_at": "zone-boundary point k = (0.5, 0, 0)", "conduction_bottom_at": "zone-boundary point k = (0, 0, 0.5)", "least_direct_gap_eV": 3.79, "least_direct_gap_at": "zone-boundary point k = (0, 0, 0.5)", "band_gap_with_spin_orbit_eV": 3.65}, "ground_state": {"method": "r²SCAN+rVV10", "program": "dft", "energy_above_hull_meV_per_atom": 208, "band_gap_eV": 2.95, "magnetic_order": "none"}, "notes_on_the_results": {"notes": ["The gap with spin–orbit coupling is HSE06's, less the 0.01 eV that the coupling takes from the gap in r²SCAN on this structure.", "The remaining notes are on the crystal's structure and ground state.", "Its volume ends 5% smaller than in the measured structure from which it began. The calculation leaves out thermal and zero-point expansion."]}, "run_times": {"this_property": ["HSE06 single point with band energies (44 atoms, 24 k-points, bands at 5 k-points): 37 s on 32 vCPUs (Intel Xeon).", "r²SCAN single point, 2 runs (44 atoms): 6 s (24 k-points) and 16 s (105 k-points) on 16 vCPUs (Intel Xeon).", "r²SCAN single point with band energies, 3 runs (44 atoms, 24 k-points): from 13 s (bands at 15 k-points) to 25 s (bands at 111 k-points) on 16 vCPUs (Intel Xeon), summing to 60 s.", "r²SCAN+SOC single point with band energies (44 atoms, 24 k-points, with a search for the band edges over many further k-points): 25 s on 16 vCPUs (Intel Xeon).", "Together these used 48 vCPU-minutes.", "Of these, the runs added for a study of the band edges with spin–orbit coupling (methods run: r²SCAN, r²SCAN+SOC) used 29 vCPU-minutes.", "A calculation may also rest on runs that weren't added for it."]}}